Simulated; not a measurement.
{"formula": "Y2Ni3", "space_group": "Fdd2", "property": "electric field gradients and quadrupole couplings", "method": {"name": "r²SCAN", "program": "our DFT code", "known_error": "In our tests on 74 crystals, 83 quadrupole couplings of various elements lay typically 10% from the measured ones, and within 25% four times in five, though small ones can be far off."}, "notes": ["The gradients are for atoms at rest. Vzz is the tensor's principal value of largest size. A coupling is the size of eQVzz/h, for the isotope's tabulated quadrupole moment Q (Stone, IAEA, INDC(NDS)-0833, 2021). A site's number counts its element's sites in the structure's order."], "caution": "Some of these results are doubtful; see the notes after them.", "values": {"sites": {"Y": {"Vzz_1e21_V_per_m2": 5.63, "asymmetry": 0.67}, "Ni1": {"Vzz_1e21_V_per_m2": -2.68, "asymmetry": 0.1, "Vzz_axis": "at 55° to its shortest bond (to Ni)", "isotope": "61Ni", "quadrupole_coupling_size_MHz": 10.5, "highest_NQR_line_MHz": 5.25}, "Ni2": {"Vzz_1e21_V_per_m2": -4.08, "asymmetry": 0.93, "Vzz_axis": "at 35° to its shortest bond (to Ni)", "isotope": "61Ni", "quadrupole_coupling_size_MHz": 16.0, "highest_NQR_line_MHz": 9.07}}}, "structure": {"cell": {"a": 8.835, "b": 15.032, "c": 5.227}, "sites": [["Y", "16b", 0.0794, 0.2018, 0], ["Ni", "8a", 0, 0, 0.2442], ["Ni", "16b", 0.0756, 0.1262, 0.4953]], "relaxed_in": "r²SCAN", "starting_structure": "a calculated one from the Alexandria database"}, "ground_state": {"method": "r²SCAN", "program": "our DFT code", "energy_above_hull_meV_per_atom": 32, "magnetic_order": "none"}, "notes_on_the_results": {"notes": ["By Löwdin's projections, Ni1's d orbitals hold 8.88 electrons, and dxy + dx²−y² − (dxz + dyz)/2 − dz² is +0.07, with z along the axis of Vzz; Ni2's d orbitals hold 8.89 electrons, and dxy + dx²−y² − (dxz + dyz)/2 − dz² is +0.07, with z along the axis of Vzz. These counts move charge from anions to cations, so they compare only between sites with like neighbours, and to about 0.03 electron. A positive imbalance makes Vzz more positive, but uneven p orbitals, which aren't counted, often outweigh it.", "The gradient at Ni1 and Ni2 is less sure than the known error says. In our repeats of gradients over 0.3 × 10²¹ V/m² that passed our other checks, our DFT code's and VASP's sizes differed by over a quarter at 17 of 48 sites of Ni and 12 of 44 of Ir, against 4% of all others.", "At Y, a coarser mesh of k-points may change the gradient by up to a quarter, or by 0.04 × 10²¹ V/m² where it is small.", "Where the asymmetry is near 1, Vzz's sign and axis say little.", "The remaining notes are on the crystal's structure and ground state.", "Another structure of this formula, one built by analogy with a form of La₂Ni₃, in space group Cmce, lies 19 meV per atom below the crystal."]}, "run_times": {"this_property": ["Our DFT code, r²SCAN single point with electric field gradients, 2 runs (10 atoms): 53 s (1,080 k-points) and 88 s (2,304 k-points) on 16 vCPUs (Intel Xeon).", "Our DFT code, r²SCAN single point (10 atoms, 600 k-points): 2.5 min on 4 vCPUs (Intel Xeon).", "Together these used 48 vCPU-minutes."]}}